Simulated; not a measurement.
{"formula": "Ba14Cu2In4N7", "space_group": "P2/m", "property": "surface energy and work function", "of": {"face": "(0 1 2)", "terminations": ["BaCuN2, with Ba at 0.21 Å beneath it as cut", "Ba, with Ba at 0.17 Å, Ba at 0.28 Å and BaN at 0.47 Å beneath it as cut"]}, "method": {"name": "r²SCAN+rVV10 on a slab", "program": "dft", "known_error": "In our r²SCAN tests on four faces of Fe and Ni, work functions were 0.25 to 1.0 eV too low, and Fe's mean surface energy matched measurement; other magnets' are untested."}, "notes": ["The slab was started in the crystal's magnetic order, and no other was tried at the face.", "The surface stress is rough: in our test on one face of a metal, it went from 0.8 to 1.9 N/m with the mesh and the thickness.", "The moments are sizes, for each element's outermost atoms, however deep those lie. Each is within a sphere whose radius is about 0.4 of its atom's shortest bond, so a change in that bond at the face changes the value by that alone.", "The slab's two sides differ, so its energy and stress are their means, and any pair of numbers is in the order of the terminations.", "The slab is bare and stoichiometric. A learned potential (PET-OMat) chose its cut and starting positions, from which r²SCAN+rVV10 relaxed it, with its middle held. A reconstruction may have been missed, and no other thickness was tried.", "The remaining notes are on the crystal's structure and ground state.", "r²SCAN+rVV10 can give a metal moments that are too large, or that the real one lacks, and can choose the wrong order."], "caution": "Some of these results are doubtful; see the notes after them.", "values": {"mean_surface_energy_J_per_m2": 0.47, "work_function_eV": [2.15, 2.42], "mean_tensile_surface_stress_averaged_over_directions_N_per_m": 0.7, "outer_atoms_move_out_from_slab_middle_A": [{"N": -0.47, "Cu": -0.32, "Ba": 0.21}, {"Ba": -0.35}], "moment_within_spheres_of_topmost_atoms_μB": [{"Ba": 0.0}, {"Ba": 0.05}], "their_moment_within_spheres_in_the_crystal_μB": [{"Ba": 0.0}, {"Ba": 0.0}]}, "structure": {"cell": {"a": 9.206, "b": 8.061, "c": 21.632, "beta": 102.27}, "sites": [["Ba", "1a", 0, 0, 0], ["Ba", "1b", 0, 0.5, 0], ["Ba", "2k", 0, 0.2494, 0.5], ["Ba", "2m", 0.1146, 0, 0.1981], ["Ba", "2m", 0.2463, 0, 0.4116], ["Ba", "2m", 0.3353, 0, 0.5922], ["Ba", "2m", 0.414, 0, 0.7882], ["Ba", "2n", 0.2494, 0.5, 0.4169], ["Ba", "2n", 0.3293, 0.5, 0.591], ["Ba", "4o", 0.0766, 0.2573, 0.6899], ["Ba", "4o", 0.2491, 0.2498, 0.8915], ["Ba", "4o", 0.3395, 0.2667, 0.0865], ["Cu", "1d", 0.5, 0, 0], ["Cu", "1e", 0.5, 0.5, 0], ["Cu", "2l", 0.5, 0.2423, 0.5], ["In", "2n", 0.1436, 0.5, 0.1967], ["In", "2n", 0.4337, 0.5, 0.7794], ["In", "4o", 0.3708, 0.3014, 0.2835], ["N", "2m", 0.0573, 0, 0.6171], ["N", "2m", 0.1482, 0, 0.8051], ["N", "2m", 0.4807, 0, 0.9128], ["N", "2n", 0.047, 0.5, 0.6021], ["N", "2n", 0.2947, 0.5, 0.9945], ["N", "4o", 0.3008, 0.2407, 0.5025]], "relaxed_in": "r²SCAN+rVV10", "starting_structure": "a measured one from the Crystallography Open Database", "slab": {"atoms": 108, "thickness_A": 12.8, "surface_cell": {"a": 9.21, "b": 26.98, "gamma": 99.8}}}, "ground_state": {"method": "r²SCAN+rVV10", "program": "dft", "energy_above_hull_meV_per_atom": 51, "magnetic_order": "antiferromagnetic"}, "notes_on_the_results": {"notes": ["Relaxing forms new Ba–N bonds of 2.68 Å in place of severed ones.", "It moves Ba atoms by up to 4.3 Å, so the values are of a face that has rearranged, and may no longer end as it was cut.", "The cut breaks 5.7 Ba–N (2.59 to 3.20 Å), 4.1 Ba–In (3.61 to 3.82 Å) and 3.7 Ba–Ba (3.76 to 4.03 Å) bonds per nm², for the two new faces together.", "The remaining notes are on the crystal's structure and ground state.", "The ground state's bands, in r²SCAN+rVV10, touch or overlap only slightly, and that functional can close a real gap."]}, "run_times": {"this_property": ["The learned potential PET-OMat, first guess at the structure, which DFT may not use (108 atoms): 16 s on 4 vCPUs (AMD EPYC).", "The learned potential PET-OMat, screening and relaxations of candidate slabs, 6 runs: from 7 s (at most 96 atoms) to 5.1 min (at most 142 atoms, 3 faces) on 16 vCPUs (AMD EPYC), summing to 11 min.", "r²SCAN+rVV10 relaxation in a fixed cell, 7 runs (108 atoms, spin-polarised, cell with vacuum): from 12 min (12 k-points, 6 steps) to 79 min (8 k-points, 26 steps) on 32 vCPUs (AMD EPYC), summing to 3.7 h.", "r²SCAN+rVV10 single point, 7 runs (108 atoms, spin-polarised): from 8.3 min (96 k-points) to 48 min (24 k-points, cell with vacuum) on 32 vCPUs, summing to 3.4 h.", "r²SCAN+rVV10 single point (108 atoms, 18 k-points, spin-polarised, cell with vacuum): 22 min on 16 vCPUs (AMD EPYC).", "Together these used 235 vCPU-hours.", "These runs were for 5 cuts of its faces together."]}}